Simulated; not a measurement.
{"formula": "Cu2Cd0.75Zn0.25GeSe4", "space_group": "I-42m", "property": "random alloy", "of": {"alloy": "Cu2Cd1-xZnxGeSe4", "x": 0.25}, "method": {"name": "r²SCAN on a special quasirandom cell of 96 atoms, at 0 K and without the entropy of mixing; the gap is HSE06's without spin–orbit coupling, self-consistent on one k-point, plus what a dense mesh adds in the end members, and with degenerate band edges averaged", "program": "The DFT code, and icet 4.0 for the arrangement", "known_error": "In our tests on 80 compounds of Cu or Ag, HSE06 missed the measured gap by 0.35 eV on average, and was usually too narrow."}, "notes": ["The gap with spin–orbit coupling is HSE06's, less the 0.05 eV that the coupling takes from the end members' gaps in r²SCAN, in proportion.", "In our tests two codes' mixing energies differed by up to 1.3 meV per atom, which here would be 0.06 eV in the interaction parameter.", "The cell holds only 3 Zn atoms, so it is a rough stand-in for a random alloy, above all for the bowing.", "The distances are means over each shared site's 4 nearest atoms.", "The formation energy is relative to fcc Cu, hcp Cd, hcp Zn, diamond Ge and trigonal Se."], "structure": {"cell": {"a": 5.722, "c": 11.122}, "sites": [["Cu", "4d", 0, 0.5, 0.25], [{"Cd": 0.75, "Zn": 0.25}, "2a", 0, 0, 0], ["Ge", "2b", 0, 0, 0.5], ["Se", "8i", 0.2341, 0.2341, 0.3663]], "relaxed_in": "r²SCAN", "starting_structure": "one between the relaxed Cu2CdGeSe4 and Cu2ZnGeSe4, both begun in the structure of Cu2CdGeSe4, which is a calculated one from the Materials Project"}, "values": {"band_gap_eV": 0.85, "band_gap_with_spin_orbit_eV": 0.8, "gap_type": "direct", "valence_top_at": "Γ", "conduction_bottom_at": "Γ", "bowing_at_this_x_eV": -0.04, "end_members_gaps_in_this_structure_eV": {"Cu2CdGeSe4": 0.85, "Cu2ZnGeSe4": 0.81}, "mixing_energy_meV_per_atom": 1.2, "interaction_parameter_eV_per_shared_site": 0.05, "formation_energy_eV_per_atom": -0.421, "density_g_per_cm3": 5.62, "volume_Å3_per_atom": 22.76, "volume_above_vegards_law_percent": 0.0, "mean_nearest_neighbour_distances_Å": {"Cd–Se": 2.66, "Zn–Se": 2.49}}, "ground_state": {"method": "r²SCAN", "program": "dft", "energy_above_hull_meV_per_atom": 5}, "notes_on_the_results": {"notes": ["Among measured and predicted phases the hull is of Cu5Ge2Se7 (C2), CdSe (P6_3mc), ZnSe (F-43m), GeSe2 (P2_1/c) and Ge, and lies 4 meV per atom below the end members in this structure, from which the mixing energy is taken.", "The structure is the supercell's average, in Cu2CdGeSe4's symmetry, and the atoms lie up to 0.15 Å from its sites. A learned potential took the relaxation's first steps, and DFT finished it."]}, "run_times": {"this_property": ["r²SCAN single point, 5 runs (8 atoms): from 6 s (75 k-points, light settings) to 15 s (200 k-points) on 4 vCPUs (AMD EPYC), summing to 49 s.", "r²SCAN relaxation (8 atoms, 5×5×5 k-mesh, 4 steps): 17 s on 4 vCPUs (AMD EPYC).", "r²SCAN single point with band energies, 3 runs (8 atoms, 147 k-points): from 8 s (bands at 3 k-points) to 15 s (bands at 70 k-points) on 4 vCPUs (AMD EPYC), summing to 31 s.", "The learned potential PET-MAD, first guess at the structure, which DFT may not use (8 atoms): 16 s on 4 vCPUs (Intel Xeon).", "r²SCAN single point, 7 runs (8 atoms): from 16 s (200 k-points, light settings) to 39 s (600 k-points) on 4 vCPUs (Intel Xeon), summing to 2.6 min.", "r²SCAN relaxation (8 atoms, 245 k-points, 4 steps): 36 s on 4 vCPUs (Intel Xeon).", "r²SCAN relaxation (96 atoms, 2×2×2 k-mesh, 4 steps): 4.3 min on 16 vCPUs (Intel Xeon).", "r²SCAN single point with band energies, 5 runs (8 atoms): from 9 s (12 k-points, bands at 2 k-points) to 49 s (245 k-points, bands at 114 k-points) on 4 vCPUs (Intel Xeon), summing to 1.9 min.", "r²SCAN single point with band energies (96 atoms, 1 k-point, bands at 1 k-point): 50 s on 16 vCPUs (Intel Xeon).", "The learned potential PET-MAD, relaxations of the shaken end members, with the choice of their supercell (96 atoms): 41 s on 4 vCPUs (Intel Xeon).", "HSE06 single point with band energies, 4 runs (8 atoms, bands at 2 k-points): from 25 s (12 k-points) to 33 s (75 k-points) on 16 vCPUs (Intel Xeon), summing to 1.9 min.", "icet and the learned potential PET-MAD, search for a special quasirandom structure, and its relaxation to start DFT from (96 atoms): 45 s on 4 vCPUs (Intel Xeon).", "r²SCAN+SOC single point with band energies, 2 runs (8 atoms, 12 k-points, bands at 2 k-points): 27 to 28 s each on 4 vCPUs (Intel Xeon).", "HSE06 single point with unfolded bands (96 atoms, 1 k-point, bands at 1 k-point): 33 min on 32 vCPUs (Intel Xeon).", "Together these used 20 vCPU-hours.", "Its runs, timed or not, include those on its pure end members."]}}